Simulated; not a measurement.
{"formula": "CaYPd2", "space_group": "P4/mmm", "property": "electric field gradients and quadrupole couplings", "method": {"name": "r²SCAN", "program": "our DFT code", "known_error": "In our tests on 74 crystals, 83 quadrupole couplings of various elements lay typically 10% from the measured ones, and within 25% four times in five, though small ones can be far off."}, "notes": ["The gradients are for atoms at rest. Vzz is the tensor's principal value of largest size. A coupling is the size of eQVzz/h, for the isotope's tabulated quadrupole moment Q (Stone, IAEA, INDC(NDS)-0833, 2021).", "The gradient at Pd is what is left of large parts that cancel. In our repeats of gradients over 0.3 × 10²¹ V/m² that passed our other checks, our DFT code's and VASP's sizes differed by over a quarter at 3 of 36 sites of Pd and 12 of 55 of Pt."], "caution": "Some of these results are doubtful; see the notes after them.", "values": {"sites": {"Ca": {"Vzz_1e21_V_per_m2": -0.4, "asymmetry": 0.0, "Vzz_axis": "along c", "isotope": "43Ca", "quadrupole_coupling_size_MHz": 0.393, "highest_NQR_line_MHz": 0.084}, "Y": {"Vzz_1e21_V_per_m2": 1.65, "asymmetry": 0.0}, "Pd": {"Vzz_1e21_V_per_m2": -0.74, "asymmetry": 0.0, "isotope": "105Pd", "quadrupole_coupling_size_MHz": 11.8, "highest_NQR_line_MHz": 3.54}}}, "structure": {"cell": {"a": 3.504, "c": 7.062}, "sites": [["Ca", "1a", 0, 0, 0], ["Y", "1b", 0, 0, 0.5], ["Pd", "2h", 0.5, 0.5, 0.2709]], "relaxed_in": "r²SCAN", "starting_structure": "a calculated one from the Alexandria database"}, "ground_state": {"method": "r²SCAN", "program": "our DFT code", "energy_above_hull_meV_per_atom": 0, "magnetic_order": "none"}, "notes_on_the_results": {"notes": ["At Ca, a coarser mesh of k-points changes the gradient by 5%.", "At Y and Pd, a coarser mesh of k-points may change the gradient by up to a quarter, or by 0.04 × 10²¹ V/m² where it is small.", "The remaining notes are on the crystal's structure and ground state.", "Learned potentials relaxed some other structures of this formula and put them higher, and DFT didn't calculate them, so one may still be lower."]}, "run_times": {"this_property": ["Our DFT code, r²SCAN single point with electric field gradients (4 atoms, 11,264 k-points): 14 s on 16 vCPUs (AMD EPYC).", "Our DFT code, r²SCAN single point with electric field gradients (4 atoms, 4,536 k-points): 19 s on 4 vCPUs (AMD EPYC).", "Together these used 5.0 vCPU-minutes."]}}